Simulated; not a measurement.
{"property": "migration barrier, by several methods", "host": "ZnSe", "host_structure": "zinc-blende", "defect": "interstitial N", "charge": 0, "unpaired_electrons": 1, "definition": "The highest point of the lowest path that was found on which the guest can travel without end in at least one direction, counted from the defect's lowest form (a form is a relaxed local minimum), at a fixed charge and spin. As for diffusion in equilibrium, the path needn't pass through that form, though a guest that starts there has to get out of it first. The guest may take a host atom's site while that atom stays beside it (within 3.3 Å for the lowest form, unless the path has a lower one, and about 4.7 Å on the way, or 0.3 Å more in the larger cell). It leaves out the energy to form the defect, and any trapping at others. That path is r²SCAN's, for travel in all three dimensions. A rough first look in r²SCAN tried the charges +3, +1, 0 and −1. This one was taken as the lowest of those over part of the gap. It needn't be the stable one at a given Fermi level.", "in_every_method": "The structures are r²SCAN's, in fixed supercells on the host's r²SCAN lattice, and the other methods' values are at those. A method shares the doubts of those that it builds on. There is no zero-point, thermal or spin–orbit term, and the two functionals have no added dispersion term. The number of unpaired electrons is held.", "check_against_measurements": "Only the two functionals were set against measurements of anything like this defect. The search can miss a lower form or path, which no later method would mend, and a measured barrier can include trapping or be along a harder direction.", "methods": [{"method": "r²SCAN", "program": "dft", "how": "Plane-wave PAW DFT, on the host's r²SCAN lattice, with the supercell fixed and all atoms free. Forms were relaxed from many starts and joined by climbing-image elastic bands, in r²SCAN at 420 eV, in 64 sites with 2×2×2 k-points. The search then went on from its low forms and hops in 128 sites with one mean-value k-point. In all it took 72 relaxations and 44 bands in r²SCAN. r²SCAN's barrier is from single points on the deciding structures, at 520 eV with 2×2×2 k-points. Those runs were made earlier, and aren't among the times below.", "known_error": "It missed 10 loosely measured barriers of interstitials, most in nitrides, by 0.43 eV on average (at worst 1.15 too low).", "barrier_eV": 1.25}, {"method": "HSE06", "program": "dft", "how": "r²SCAN's value, plus the change from r²SCAN to HSE06 in self-consistent single points, in 64 sites at 520 eV with 2×2×2 k-points.", "known_error": "With its own structures it did about as well as r²SCAN on those.", "barrier_eV": 1.37}, {"method": "RPA+ on r²SCAN's orbitals", "program": "dft", "how": "r²SCAN's value, plus the change from r²SCAN to exact exchange with random-phase correlation and a local short-range correction, evaluated once on r²SCAN's orbitals. That is for the whole cell of 64 sites at 500 eV, without the cores' correlation, at the one k-point (½, ½, 0).", "known_error": "It wasn't checked on this sort of defect, and was no nearer than r²SCAN to other guests' measured barriers. Another k-point moved its change by up to 0.24 eV in a test with a small gap, and by 0.03 or less in four others.", "barrier_eV": 1.26, "each_run_with_its_scf": ["45.0 minutes on 32 vCPUs, with 33 GiB", "44.3 minutes on 32 vCPUs, with 33 GiB"]}, {"method": "RPA+ on HSE06's orbitals", "program": "dft", "how": "HSE06's value, plus the change from HSE06 to exact exchange with random-phase correlation and a local short-range correction, evaluated once on HSE06's orbitals. That is for the whole cell of 64 sites at 500 eV, without the cores' correlation, at the one k-point (½, ½, 0).", "known_error": "It wasn't checked on this sort of defect, and was no nearer than r²SCAN to other guests' measured barriers. Other k-points moved its change by up to 0.05 eV in five hops in Si and Ge.", "barrier_eV": 1.28, "each_run_with_its_scf": ["66.8 minutes on 60 vCPUs, with 49 GiB", "56.7 minutes on 60 vCPUs, with 49 GiB"]}, {"method": "CCSD(T) embedded in RPA+", "program": "dft", "how": "The value in RPA+ on HSE06's orbitals, plus the change when coupled cluster with singles, doubles and perturbative triples replaces it for a region around the defect, in the same cell and at the same k-point. It keeps about 8 to 11 virtual natural orbitals for each occupied one, with an MP2 correction for more. The rest of the crystal stays in RPA+.", "known_error": "It wasn't checked on this sort of defect, and was no nearer than r²SCAN to other guests' measured barriers. A larger region or more virtual orbitals moved it by up to 0.03 eV in five simple closed-shell hops.", "why_null": "It wasn't run, since a region of whole shells, with all the nearest neighbours of the atoms that change, would have over about 33 occupied orbitals, the limit that was set for these machines' memory.", "barrier_eV": null}], "structures": {"about": "r²SCAN's places in the smaller cell, in Å, of the atoms near the change, at the minimum and then at the saddle, where like atoms are paired by nearness. The saddle needn't lie beside the minimum, so the arrows needn't show a single hop, and an atom's periodic image may be nearer to the guest than the place that is shown.", "unit_cell_ang": [[5.666, 0.0, 0.0], [0.0, 5.666, 0.0], [0.0, 0.0, 5.666]], "supercell_ang": [[0.0, -11.332, 0.0], [-11.332, 0.0, 0.0], [0.0, 0.0, -11.332]], "atoms": ["N 0.00 0.00 0.00 → -0.76 -0.08 -1.04", "Se 1.77 0.33 0.34 → 1.14 0.15 0.05", "Zn -0.52 -1.33 -1.32 → -0.46 -1.92 -1.34", "Zn -0.70 1.32 1.31 → -0.39 1.46 1.41", "Se -1.85 0.02 -2.87 → -1.85 0.16 -2.93", "Zn 2.69 1.52 -1.59 → 2.50 1.48 -1.44", "Zn 2.69 -1.60 1.52 → 2.45 -1.43 1.40", "Zn -3.27 1.44 -1.46 → -3.22 1.47 -1.41"]}, "run_times": ["r²SCAN single point, in the DFT code, 2 runs (65 atoms): 65 to 70 s each on 16 vCPUs (AMD EPYC).", "HSE06 single point, in the DFT code, 2 runs (65 atoms): 364 to 417 s each on 16 vCPUs (AMD EPYC).", "RPA+ single point on r²SCAN's orbitals, in the DFT code, 2 runs (65 atoms): 2,662 to 2,702 s each on 32 vCPUs (AMD EPYC).", "RPA+ single point on HSE06's orbitals, in the DFT code, 2 runs (65 atoms): 3,404 to 4,006 s each on 60 vCPUs (Intel Xeon)."]}